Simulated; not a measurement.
{"formula": "RbNbCl6", "space_group": "R-3", "property": "effective masses", "method": {"name": "r²SCAN+rVV10 without spin–orbit coupling or phonons, as the bare bands' conductivity masses, averaged over each edge's carriers at 300 K", "program": "The DFT code and BoltzTraP2 26.3.1"}, "notes": ["A carrier's mass is the harmonic mean over directions.", "The distance to the next band is the least at one k-point, among the states within 0.1 eV of the edge.", "Coordinates of k are in the reciprocal axes of the conventional cell.", "The remaining notes are on the crystal's structure and ground state.", "The gap of a halide in r²SCAN+rVV10 is typically 25 to 35% too narrow, by our tests."], "caution": "Some of these results are doubtful; see the notes after them.", "values": {"electron_mass_mₑ": 3.8, "electron_masses_by_direction_mₑ": {"in the ab plane": 3.7, "along c": 4.2}, "electron_density_of_states_mass_mₑ": 7.3, "effective_density_of_conduction_states_at_300_K_per_cm3": 5e+20, "conduction_bottom_at": "zone-boundary point k = (0.5, 0.5, 0)", "distance_to_the_next_conduction_band_eV": 0.05, "hole_mass_mₑ": 5.3, "hole_masses_by_direction_mₑ": {"in the ab plane": 4.5, "along c": 8.1}, "hole_density_of_states_mass_mₑ": 16, "effective_density_of_valence_states_at_300_K_per_cm3": 1.6e+21, "valence_top_at": "near k = (0.3, 0.11, 0.66)", "distance_to_the_next_valence_band_eV": 0.0}, "structure": {"cell": {"a": 9.31, "c": 8.558}, "sites": [["Rb", "3a", 0, 0, 0], ["Nb", "3b", 0, 0, 0.5], ["Cl", "18f", 0.0567, 0.2289, 0.6608]], "relaxed_in": "r²SCAN+rVV10", "starting_structure": "a calculated one from the Open Quantum Materials Database"}, "ground_state": {"method": "r²SCAN+rVV10", "program": "dft", "energy_above_hull_meV_per_atom": 7, "magnetic_order": "none"}, "notes_on_the_results": {"notes": ["The remaining notes are on the crystal's structure and ground state.", "The crystal lies 7 meV per atom above another structure of this formula, one from the Materials Project in space group C2/c."], "on_the_method": {"known_error": "We have no test on bands as narrow as its electrons' and holes', whose masses depend strongly on the functional, and whose real carriers often hop as small polarons."}}, "run_times": {"this_property": ["r²SCAN+rVV10 single point with band energies, 3 runs (8 atoms, 54 k-points): from 7 s (bands at 1 k-point) to 12 s (bands at 50 k-points) on 4 vCPUs (Intel Xeon), summing to 27 s.", "r²SCAN+rVV10 single point with band energies, 4 runs (8 atoms, 54 k-points): from 9 s (bands at 283 k-points) to 12 s (bands at 320 k-points) on 16 vCPUs (Intel Xeon), summing to 42 s.", "BoltzTraP2, band interpolation and Boltzmann transport (8 atoms, 8 bands, 570 irreducible k-points): 27 s on 4 vCPUs (Intel Xeon).", "Together these used 15 vCPU-minutes."]}}